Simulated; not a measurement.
{"formula": "CoSnSb", "space_group": "Pmn2_1", "property": "orbital make-up of the electronic states", "method": {"name": "r²SCAN, with Löwdin's projections of the states", "program": "our DFT code", "known_error": "In our tests on 61 crystals, our DFT code and VASP agreed within 0.05 eV on a centre and 1 point on a share nine times in ten, but another choice of orbitals often changes a share by 10 to 60% of itself, and typically moves a centre by 0.1 eV, or by 0.3 for an early metal's d and 0.7 for a metal's p."}, "notes": ["Our DFT code projects the states on free atoms' orbitals, made orthogonal by Löwdin's method, and our own script averages over energy, so counts and shares are approximate.", "A shell's centre is the mean energy of the middle 80% of its filled states, over all its element's atoms, and its marks are the means around their 10% and 90% points. Its count includes its share of the bonds, so a formally empty shell has one too.", "Energies are from the Fermi level, and states are counted down to −12 eV, or −17 for Sn 5s, Sn 5p, Sb 5s and Sb 5p. A shell may have gaps between its marks, so its centre is a mean and needn't be a level. Weight in a distant band can pull a mark far out, and the centre too.", "Densities of states are of both spins, and are converged to about 5%, except beside narrow peaks and in dips. Those at the Fermi level are averaged over about 0.1 eV, so beside a steep edge they take in its tail.", "The rest of the states lies in shells that aren't named, such as most elements' outer s, or in no orbital, as between the atoms. Most metals' empty p shells aren't projected on, so their neighbours' counts and shares take in part of that weight.", "These states are calculated without spin–orbit coupling, which would split Sb 5p and Sn 5p.", "The remaining notes are on the crystal's structure and ground state.", "r²SCAN puts the magnetic metals Cr, Fe and Co too low in energy beside many of their compounds, so one that has been made can seem unstable, most of all where that element is among its competing phases. r²SCAN puts grey tin, the reference for Sn, about 0.1 eV per atom too far below white tin, the metal (against the real difference in Mehl et al., arXiv:2010.07168). So a metal's formation energy can be about 0.1 eV too high for each Sn atom, as our fit to measured intermetallics also finds, with a wide scatter. That changes its energy above the hull only where elemental Sn is a competing phase.", "r²SCAN can give a metal moments that are too large, or that the real one lacks, and can choose the wrong order."], "structure": {"cell": {"a": 3.181, "b": 5.94, "c": 6.396}, "sites": [["Co", "2a", 0, 0.2374, 0], ["Sn", "2a", 0, 0.4516, 0.3553], ["Sb", "2a", 0, 0.0572, 0.6381]], "relaxed_in": "r²SCAN", "starting_structure": "a calculated one from the Alexandria database"}, "values": {"filled_shells": {"Co 3d": {"electrons_per_atom": 8.0, "centre_eV": -1.59, "lower_mark_eV": -3.1, "upper_mark_eV": -0.6}, "Sn 5s": {"electrons_per_atom": 1.6, "centre_eV": -6.89, "lower_mark_eV": -9.7, "upper_mark_eV": -2.8}, "Sn 5p": {"electrons_per_atom": 2.6, "centre_eV": -2.97, "lower_mark_eV": -8.1, "upper_mark_eV": -0.6}, "Sb 5s": {"electrons_per_atom": 1.7, "centre_eV": -9.28, "lower_mark_eV": -11.6, "upper_mark_eV": -4.3}, "Sb 5p": {"electrons_per_atom": 3.3, "centre_eV": -3.23, "lower_mark_eV": -7.1, "upper_mark_eV": -0.7}}, "states_at_the_fermi_level_per_eV_per_atom": 0.46, "mean_states_per_eV_per_atom_in_ranges_from_the_fermi_level": {"−1.5 to 0 eV": 1.28, "−0.3 to 0 eV": 0.68, "0 to 0.3 eV": 0.35, "0 to 1.5 eV": 0.37}, "shares_at_the_fermi_level_percent": {"Co 3d": 35, "Sb 5p": 31, "Sn 5p": 26, "Sn 5s": 2, "Sb 5s": 2, "the rest": 4}, "states_at_the_fermi_level_per_eV_per_atom_of_its_element": {"Co 3d": 0.47, "Sn 5s": 0.029, "Sn 5p": 0.36, "Sb 5s": 0.025, "Sb 5p": 0.42}}, "ground_state": {"method": "r²SCAN", "program": "our DFT code", "energy_above_hull_meV_per_atom": 100, "magnetic_order": "antiferromagnetic"}, "notes_on_the_results": {"notes": ["Within 1.5 eV of the Fermi level the density of states, per eV and atom and averaged over about 0.1 eV, is highest (2.11) at −1.25 eV. It stays above half of that from −2.53 to −0.73 eV, which reaches beyond those 1.5 eV. Within 1.5 eV of the Fermi level it is lowest (0.15) at +0.60 eV."]}, "run_times": {"this_property": ["Our DFT code, r²SCAN single point with density of states (12 atoms, 198 k-points, 1,386-point k-mesh for the density of states, spin-polarised): 84 s on 16 vCPUs (AMD EPYC)."]}}